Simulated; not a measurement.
{"formula": "La3IrGa3Ge2", "space_group": "P-62m", "property": "orbital make-up of the electronic states", "method": {"name": "r²SCAN, with Löwdin's projections of the states", "program": "our DFT code", "known_error": "In our tests on 61 crystals, our DFT code and VASP agreed within 0.05 eV on a centre and 1 point on a share nine times in ten, but another choice of orbitals often changes a share by 10 to 60% of itself, and typically moves a centre by 0.1 eV, or by 0.3 for an early metal's d and 0.7 for a metal's p."}, "notes": ["Our DFT code projects the states on free atoms' orbitals, made orthogonal by Löwdin's method, and our own script averages over energy, so counts and shares are approximate.", "A shell's centre is the mean energy of the middle 80% of its filled states, over all its element's atoms, and its marks are the means around their 10% and 90% points. Its count includes its share of the bonds, so a formally empty shell has one too.", "Energies are from the Fermi level, and states are counted down to −12 eV, or −17 for La 5d, Ga 4s, Ga 4p, Ge 4s and Ge 4p. A shell may have gaps between its marks, so its centre is a mean and needn't be a level. Weight in a distant band can pull a mark far out, and the centre too.", "Densities of states are of both spins, and are converged to about 5%, except beside narrow peaks and in dips. Those at the Fermi level are averaged over about 0.1 eV, so beside a steep edge they take in its tail.", "The rest of the states lies in shells that aren't named, such as most elements' outer s, or in no orbital, as between the atoms. Most metals' empty p shells aren't projected on, so their neighbours' counts and shares take in part of that weight.", "The d shell of La is wide enough to take in part of the neighbours' states, so its weight in the filled states and at the Fermi level can be too high.", "The f shell of La is empty in the free atom, so its count is mixed in from other states, and its weight in the filled states and at the Fermi level depends much on the projection.", "These states are calculated without spin–orbit coupling, which would split Ir 5d."], "values": {"filled_shells": {"La 5d": {"electrons_per_atom": 2.2, "centre_eV": -2.66, "lower_mark_eV": -7.5, "upper_mark_eV": -0.5}, "La 4f": {"electrons_per_atom": 0.2, "centre_eV": -1.96, "lower_mark_eV": -4.9, "upper_mark_eV": -0.5}, "Ir 5d": {"electrons_per_atom": 7.9, "centre_eV": -2.9, "lower_mark_eV": -4.5, "upper_mark_eV": -1.7}, "Ga 4s": {"electrons_per_atom": 1.1, "centre_eV": -6.66, "lower_mark_eV": -9.3, "upper_mark_eV": -2.9}, "Ga 4p": {"electrons_per_atom": 2.0, "centre_eV": -3.24, "lower_mark_eV": -7.9, "upper_mark_eV": -0.8}, "Ge 4s": {"electrons_per_atom": 1.3, "centre_eV": -8.37, "lower_mark_eV": -9.2, "upper_mark_eV": -5.3}, "Ge 4p": {"electrons_per_atom": 2.7, "centre_eV": -2.23, "lower_mark_eV": -4.8, "upper_mark_eV": -1.1}}, "states_at_the_fermi_level_per_eV_per_atom": 0.3, "mean_states_per_eV_per_atom_in_ranges_from_the_fermi_level": {"−1.5 to 0 eV": 0.44, "−0.3 to 0 eV": 0.29, "0 to 0.3 eV": 0.46, "0 to 1.5 eV": 0.63}, "shares_at_the_fermi_level_percent": {"La 5d": 48, "Ga 4p": 19, "Ir 5d": 10, "Ge 4p": 7, "La 4f": 6, "Ga 4s": 5, "Ge 4s": 2, "the rest": 4}, "states_at_the_fermi_level_per_eV_per_atom_of_its_element": {"La 5d": 0.44, "La 4f": 0.054, "Ir 5d": 0.27, "Ga 4s": 0.042, "Ga 4p": 0.17, "Ge 4s": 0.027, "Ge 4p": 0.093}}, "structure": {"cell": {"a": 7.323, "c": 4.351}, "sites": [["La", "3f", 0.4069, 0, 0], ["Ir", "1a", 0, 0, 0], ["Ga", "3g", 0.7812, 0, 0.5], ["Ge", "2d", "1/3", "2/3", 0.5]], "relaxed_in": "r²SCAN", "starting_structure": "a calculated one from the Alexandria database"}, "ground_state": {"method": "r²SCAN", "program": "our DFT code", "energy_above_hull_meV_per_atom": 43, "magnetic_order": "none"}, "notes_on_the_results": {"notes": ["Within 1.5 eV of the Fermi level the density of states, per eV and atom and averaged over about 0.1 eV, is highest (1.48) at the upper end of that range. Within 1.5 eV of the Fermi level it is lowest (0.25) at −0.45 eV."]}, "run_times": {"this_property": ["Our DFT code, r²SCAN single point with density of states (9 atoms, 288 k-points, 1,815-point k-mesh for the density of states): 24 s on 16 vCPUs (AMD EPYC)."]}}